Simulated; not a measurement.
{"formula": "YZrPSe", "space_group": "R3m", "property": "electric field gradients and quadrupole couplings", "method": {"name": "r²SCAN", "program": "dft", "known_error": "In our tests on 74 crystals, 83 quadrupole couplings of various elements lay typically 10% from the measured ones, and within 25% four times in five, though small ones can be far off."}, "notes": ["The gradients are for atoms at rest. Vzz is the tensor's principal value of largest size. A coupling is the size of eQVzz/h, for the isotope's tabulated quadrupole moment Q (Stone, IAEA, INDC(NDS)-0833, 2021)."], "caution": "Some of these results are doubtful; see the notes after them.", "structure": {"cell": {"a": 3.831, "c": 20.298}, "sites": [["Y", "3a", 0, 0, 0], ["Zr", "3a", 0, 0, 0.1883], ["P", "3a", 0, 0, 0.5878], ["Se", "3a", 0, 0, 0.7662]], "relaxed_in": "r²SCAN", "starting_structure": "a calculated one from the Alexandria database"}, "values": {"sites": {"Y": {"Vzz_1e21_V_per_m2": -0.68, "asymmetry": 0.0}, "Zr": {"Vzz_1e21_V_per_m2": -0.18, "asymmetry": 0.0, "Vzz_axis": "along c", "isotope": "91Zr", "quadrupole_coupling_size_MHz": 0.775, "highest_NQR_line_MHz": 0.233}, "P": {"Vzz_1e21_V_per_m2": 0.33, "asymmetry": 0.0}, "Se": {"Vzz_1e21_V_per_m2": 1.96, "asymmetry": 0.0}}}, "ground_state": {"method": "r²SCAN", "program": "dft", "energy_above_hull_meV_per_atom": 100, "magnetic_order": "none"}, "notes_on_the_results": {"notes": ["At Y, P and Se, a coarser mesh of k-points may change the gradient by up to a quarter, or by 0.04 × 10²¹ V/m² where it is small."]}, "run_times": {"this_property": ["r²SCAN single point with electric field gradients, 2 runs (4 atoms): 20 s (5,324 k-points) and 41 s (13,500 k-points) on 16 vCPUs (Intel Xeon)."]}}